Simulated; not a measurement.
{"formula": "Co2IrPt", "space_group": "R-3m", "property": "Mössbauer parameters", "of": {"nucleus": "193Ir"}, "method": {"name": "r²SCAN", "program": "dft", "known_error": "These runs use the DFT code's usual PAW data, as the ground state did."}, "notes": ["The hyperfine field rests on the calculated magnetic order, leaves out its orbital and dipolar parts, which can be as large, and isn't given as a value. It has hardly been tested at this nucleus, and may be several times off.", "Spin–orbit coupling is left out, which can move the gradients at and beside Ir and Pt. In our tests it moved some heavy elements' by next to nothing, and Bi's in Bi₂Se₃ by over half.", "The gradients are those of the magnetic state, whose order, uneven filling of the orbitals or slight distortion can give a site a gradient or an asymmetry that the structure's symmetry forbids.", "The remaining notes are on the crystal's structure and ground state.", "r²SCAN puts the magnetic metals Cr, Fe and Co too low in energy beside many of their compounds, so one that has been made can seem unstable, most of all where that element is among its competing phases.", "r²SCAN can give a metal moments that are too large, or that the real one lacks, and can choose the wrong order."], "caution": "The crystal's structure or ground state is in some doubt; see the notes after the results.", "structure": {"cell": {"a": 2.669, "c": 25.549}, "sites": [["Co", "6c", 0, 0, 0.2512], ["Ir", "3a", 0, 0, 0], ["Pt", "3b", 0, 0, 0.5]], "relaxed_in": "r²SCAN", "starting_structure": "a calculated one from the Alexandria database"}, "values": {"sites": {"Ir": {"isomer_shift_mm_per_s": 0.62, "quadrupole_splitting_mm_per_s": -0.43, "Vzz_1e21_V_per_m2": -2.8, "asymmetry": 0, "Vzz_axis": "along c", "contact_hyperfine_field_T": null}}}, "ground_state": {"method": "r²SCAN", "program": "dft", "energy_above_hull_meV_per_atom": 97, "magnetic_order": "ferromagnetic", "kind_of_order_is_decided_in_this_method": false}, "notes_on_the_results": {"notes": ["The parameters are for atoms at rest. Velocities are for the γ ray of 73 keV. The splitting has the sign of eQVzz, for the ground level's tabulated quadrupole moment Q of +751 mb (Stone, IAEA, INDC(NDS)-0833, 2021).", "At Ir the calculation gives a contact hyperfine field of −46.7 T, counted as positive along the crystal's net spin moment.", "By Löwdin's projections in the DFT code, Ir's d orbitals hold 8.00 electrons, and dxy + dx²−y² − (dxz + dyz)/2 − dz² is −0.25, with z along the axis of Vzz. These counts move charge from anions to cations, so they compare only between sites with like neighbours, and to about 0.03 electron. A positive imbalance makes Vzz more positive, but uneven p orbitals, which aren't counted, often outweigh it.", "The isomer shift is against Ir metal, from the density at the nucleus by a straight line that is fitted to the measured shifts of 7 sites. So few sites make the known error itself unsure, and five of them are complex ions, which we calculated in salts of our own choice.", "The remaining notes are on the crystal's structure and ground state.", "The magnetic order is undecided, since the lowest states are too close to rank with confidence."]}, "run_times": {"this_property": ["r²SCAN single point with electric field gradients (4 atoms, 21,296 k-points, spin-polarised): 2.3 min on 16 vCPUs (Intel Xeon).", "r²SCAN single point with electric field gradients on a coarser k-mesh as a check (4 atoms, 8,192 k-points, spin-polarised): 2.2 min on 4 vCPUs (Intel Xeon).", "r²SCAN single point (4 atoms, 5,400 k-points, spin-polarised): 62 s on 16 vCPUs (Intel Xeon).", "Together these used 63 vCPU-minutes."]}}